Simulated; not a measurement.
{"formula": "KLu5S8", "space_group": "C2/m", "property": "orbital make-up of the electronic states", "method": {"name": "r²SCAN+rVV10, with Löwdin's projections of the states", "program": "our DFT code", "known_error": "In our tests on 61 crystals, our DFT code and VASP agreed within 0.05 eV on a centre and 1 point on a share nine times in ten, but another choice of orbitals often changes a share by 10 to 60% of itself, and typically moves a centre by 0.1 eV, or by 0.3 for an early metal's d and 0.7 for a metal's p."}, "notes": ["Our DFT code projects the states on free atoms' orbitals, made orthogonal by Löwdin's method, and our own script averages over energy, so counts and shares are approximate.", "A shell's centre is the mean energy of the middle 80% of its filled states, over all its element's atoms, and its marks are the means around their 10% and 90% points. Its count includes its share of the bonds, so a formally empty shell has one too.", "Energies are from the valence-band top, and states are counted down to −12 eV, or −17 for K 3p, Lu 5d and S 3p. A shell may have gaps between its marks, so its centre is a mean and needn't be a level. Weight in a distant band can pull a mark far out, and the centre too.", "The shares of the highest filled and the lowest empty state are means over any states that are degenerate with them. Those within 0.3 eV can differ, since a flatter band nearby can outweigh that state.", "The rest of the states lies in shells that aren't named, such as most elements' outer s, or in no orbital, as between the atoms. Most metals' empty p shells aren't projected on, so their neighbours' counts and shares take in part of that weight.", "The d shell of Lu is wide enough to take in part of the neighbours' states, so its weight in the filled states can be too high.", "r²SCAN puts Lu's filled 4f levels too high, so their centre is too shallow, and their share of the highest filled states can be too high.", "These states are calculated without spin–orbit coupling, which would split Lu 4f.", "The remaining notes are on the crystal's structure and ground state.", "The gap in r²SCAN+rVV10 is typically 20 to 30% too narrow, by our tests."], "structure": {"cell": {"a": 19.806, "b": 3.868, "c": 9.307, "beta": 104.48}, "sites": [["K", "2a", 0, 0, 0], ["Lu", "2d", 0, 0.5, 0.5], ["Lu", "4i", 0.1548, 0, 0.445], ["Lu", "4i", 0.2021, 0, 0.8412], ["S", "4i", 0.0785, 0, 0.646], ["S", "4i", 0.2714, 0, 0.3553], ["S", "4i", 0.3313, 0, 0.0034], ["S", "4i", 0.421, 0, 0.6976]], "relaxed_in": "r²SCAN+rVV10", "starting_structure": "a calculated one from the Open Quantum Materials Database"}, "values": {"filled_shells": {"K 3p": {"electrons_per_atom": 6.0, "centre_eV": -13.38, "lower_mark_eV": -13.5, "upper_mark_eV": -13.3}, "Lu 5d": {"electrons_per_atom": 1.9, "centre_eV": null, "lower_mark_eV": null, "upper_mark_eV": -1.1}, "Lu 4f": {"electrons_per_atom": 14.0, "centre_eV": -3.6, "lower_mark_eV": -3.8, "upper_mark_eV": -3.4}, "S 3p": {"electrons_per_atom": 4.8, "centre_eV": -1.86, "lower_mark_eV": -3.5, "upper_mark_eV": -0.6}}, "shares_within_0.3_eV_of_the_valence_band_top_percent": {"S 3p": 90, "Lu 5d": 5, "Lu 4f": 3, "the rest": 2}, "shares_within_0.3_eV_of_the_conduction_band_bottom_percent": {"Lu 5d": 77, "S 3p": 11, "the rest": 12}, "shares_of_the_highest_filled_state_percent": {"S 3p": 95, "Lu 4f": 3, "Lu 5d": 1, "the rest": 1}, "shares_of_the_lowest_empty_state_percent": {"Lu 5d": 73, "S 3p": 11, "the rest": 16}}, "ground_state": {"method": "r²SCAN+rVV10", "program": "our DFT code", "energy_above_hull_meV_per_atom": 27, "magnetic_order": "none"}, "notes_on_the_results": {"notes": ["Part of Lu 5d lies far down, among the s bands, which pull its lower mark down to −11.6 eV, and can pull its centre too, which comes out at −3.60 eV, so neither is given as a value.", "The highest energy at which K 3p holds most of the states is −13.30 eV, and the next band begins 0.45 eV above that."]}, "run_times": {"this_property": ["Our DFT code, r²SCAN+rVV10 single point with density of states (14 atoms, 147 k-points, 1,350-point k-mesh for the density of states): 62 s on 16 vCPUs (AMD EPYC)."]}}